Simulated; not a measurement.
{"formula": "Be2B", "space_group": "Fm-3m", "property": "the elastic constants, and the bulk, shear and Young's moduli, in a hybrid", "method": {"name": "small strains in a hybrid, starting from the crystal as relaxed in B3LYP", "program": "dft", "run_in": "B3LYP", "as_run": ["The DFT code strained the relaxed crystal in B3LYP. Its stresses are corrected for a coarse k-mesh by runs of r²SCAN. r²SCAN has next to no gap there, so that correction is rough. With unscreened exchange a metal's shear constants may be further off."], "in_general": "The crystal is strained slightly along each independent direction, in the hybrid that relaxed it and its own magnetic order. Each cell's atoms are relaxed on a coarse k-mesh, and r²SCAN's change of stress on a fine one corrects for that, except in a magnetic or correlated insulator, or where a strain nearly closes r²SCAN's gap. The moduli are Hill's means at 0 K. The DFT code relaxes the crystal and each strained cell's atoms, and gives the stresses. Our own scripts combine them and fit the constants."}, "caution": "Some of these results are doubtful; see the notes after them.", "structure": {"cell": {"a": 4.567}, "sites": [["Be", "8c", 0.25, 0.25, 0.25], ["B", "4a", 0, 0, 0]], "relaxed_in": "B3LYP", "starting_structure": "a measured one from the Crystallography Open Database"}, "values": {"bulk_modulus_in_GPa": 148, "shear_modulus_in_GPa": 103, "Young's_modulus_in_GPa": 251}, "notes_on_the_results": {"notes": ["The DFT code strained the relaxed crystal in B3LYP. Its stresses are corrected for a coarse k-mesh by runs of r²SCAN. r²SCAN has next to no gap there, so that correction is rough. With unscreened exchange a metal's shear constants may be further off.", "Elastic constants in GPa (atoms relaxed under strains of about 2%): C₁₁ = 240, C₁₂ = 102, C₄₄ = 135.", "A polycrystal, by Hill's mean: bulk modulus 148 GPa, shear modulus 103 GPa, Young's modulus 251 GPa, Poisson's ratio 0.22.", "With 1,331 k-points on the coarse mesh in place of 1,000, the bulk and shear moduli are 148 and 97.2 GPa, and single strains' stiffnesses move by up to 13%.", "Held at the hybrid's lattice and not its own, and with its atoms relaxed, r²SCAN gives a bulk modulus of 149 GPa and a shear modulus of 120 GPa."], "on_the_method": {"caveats": ["With 1,331 k-points on the coarse mesh in place of 1,000, the bulk and shear moduli are 148 and 97.2 GPa, and single strains' stiffnesses move by up to 13%."]}}, "run_times": {"this_calculation": ["r²SCAN relaxation in a fixed cell for the elastic constants (3 atoms, 23×23×23 k-mesh, 1 step): 4 s on 4 vCPUs (AMD EPYC).", "r²SCAN relaxation in a fixed cell for the elastic constants, 2 runs (3 atoms, 23×23×23 k-mesh, 3 steps): 5 to 7 s each on 16 vCPUs (AMD EPYC).", "B3LYP relaxation in a fixed cell for the elastic constants, 2 runs (3 atoms, 10×10×10 k-mesh): 44 s (3 steps) and 59 s (5 steps) on 16 vCPUs (Intel Xeon).", "r²SCAN single point for the elastic constants, 6 runs (3 atoms): from 2 s (10×10×10 k-mesh) to 11 s (23×23×23 k-mesh) on 4 vCPUs, summing to 29 s.", "B3LYP single point for the elastic constants, 2 runs (3 atoms, 11×11×11 k-mesh): 15 to 29 s each on 16 vCPUs (AMD EPYC).", "Together these used 45 vCPU-minutes."]}}